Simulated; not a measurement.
{"formula": "Ba2NbSbO6", "space_group": "Pmmn", "property": "effective masses", "method": {"name": "r²SCAN without spin–orbit coupling or phonons, as the bare bands' conductivity masses, averaged over each edge's carriers at 300 K", "program": "The DFT code and BoltzTraP2 26.3.1", "known_error": "In our tests against HSE06 with spin–orbit coupling, r²SCAN's mean masses were 8% off for the electrons of 12 semiconductors and 13% off for the holes of nine, which were mostly too light."}, "notes": ["A carrier's mass is the harmonic mean over directions.", "The distance to the next band is the least at one k-point, among the states within 0.1 eV of the edge.", "Spin–orbit coupling on its heavy atoms can change the masses markedly.", "Coordinates of k are in the reciprocal axes of the conventional cell.", "The remaining notes are on the crystal's structure and ground state.", "The gap in r²SCAN is typically 20 to 30% too narrow, by our tests."], "values": {"electron_mass_mₑ": 1.0, "electron_masses_by_direction_mₑ": {"along b": 0.52, "along c": 1.4, "along a": 2.9}, "electron_density_of_states_mass_mₑ": 1.2, "effective_density_of_conduction_states_at_300_K_per_cm3": 3.5e+19, "conduction_bottom_at": "zone-boundary point k = (0, 0, 0.5)", "distance_to_the_next_conduction_band_eV": 0.2, "hole_mass_mₑ": 0.78, "hole_masses_by_direction_mₑ": {"along c": 0.56, "along a": 0.7, "along b": 1.6}, "hole_density_of_states_mass_mₑ": 0.81, "effective_density_of_valence_states_at_300_K_per_cm3": 1.8e+19, "valence_top_at": "zone-boundary point k = (0, 0, 0.5)", "distance_to_the_next_valence_band_eV": 0.31}, "structure": {"origin_choice": 2, "cell": {"a": 6.048, "b": 8.28, "c": 6.477}, "sites": [["Ba", "4e", 0.25, 0.5066, 0.2396], ["Nb", "2a", 0.25, 0.25, 0.769], ["Sb", "2b", 0.25, 0.75, 0.7797], ["O", "4e", 0.25, 0.0149, 0.8211], ["O", "4f", 0.0164, 0.25, 0.5835], ["O", "4f", 0.5004, 0.25, 0.0215]], "relaxed_in": "r²SCAN", "starting_structure": "a calculated one from the Alexandria database"}, "ground_state": {"method": "r²SCAN", "program": "dft", "energy_above_hull_meV_per_atom": 90, "magnetic_order": "none"}, "run_times": {"this_property": ["r²SCAN single point with band energies, 5 runs (20 atoms, 36 k-points): from 10 s (bands at 39 k-points) to 24 s (bands at 320 k-points) on 16 vCPUs (AMD EPYC), summing to 97 s.", "BoltzTraP2, band interpolation and Boltzmann transport (20 atoms, 6 bands, 467 irreducible k-points): 3 s on 4 vCPUs (AMD EPYC).", "Together these used 26 vCPU-minutes."]}}